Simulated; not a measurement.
{"formula": "Cs2Yb2BiP", "space_group": "P4mm", "property": "spin–orbit splittings at the band edges", "method": {"name": "r²SCAN with spin–orbit coupling", "program": "dft", "known_error": "In our tests on 11 semiconductors with no atom heavier than tellurium, r²SCAN's split-off energies were typically 5% under the measured ones (in Carrier and Wei, arXiv:cond-mat/0403409), while its gaps are usually too narrow, and its spin splittings have had only one test against measurement (Sakano et al., arXiv:1205.3005)."}, "notes": ["The bands, and so the gap, were made self-consistent with spin–orbit coupling, with no atom moved.", "The remaining notes are on the crystal's structure and ground state.", "r²SCAN binds trivalent Yb too weakly, by about 0.6 eV for each Yb atom beyond its usual error, and divalent YbCl₂ by 0.4, in our tests against measurement.", "r²SCAN puts ytterbium's filled 4f states too high, so the real gap may be much wider than r²SCAN's."], "structure": {"cell": {"a": 5.16, "c": 8.598}, "sites": [["Cs", "1a", 0, 0, 0], ["Cs", "1b", 0.5, 0.5, 0.2554], ["Yb", "2c", 0.5, 0, 0.6553], ["Bi", "1a", 0, 0, 0.4414], ["P", "1b", 0.5, 0.5, 0.8012]], "relaxed_in": "r²SCAN+rVV10", "starting_structure": "a calculated one from the Open Quantum Materials Database"}, "values": {"r²SCAN_gap_without_the_coupling_eV": 0.12, "r²SCAN_gap_with_the_coupling_eV": 0.0}, "ground_state": {"method": "r²SCAN+rVV10", "program": "dft", "energy_above_hull_meV_per_atom": 111, "magnetic_order": "none"}, "notes_on_the_results": {"notes": ["With the coupling any gap is under 0.05 eV in this functional, so there are no band edges to tell of.", "The remaining notes are on the crystal's structure and ground state.", "Spin–orbit coupling takes the ground state's density of states at the Fermi level from 0.00 to 10.47 per eV per atom."]}, "run_times": {"this_property": ["r²SCAN single point, 2 runs (6 atoms): 11 s (150 k-points) and 15 s (75 k-points) on 4 vCPUs.", "r²SCAN single point with band energies, 2 runs (6 atoms, 100 k-points): 22 s (bands at 14 k-points) and 37 s (bands at 66 k-points) on 4 vCPUs (Intel Xeon).", "r²SCAN+SOC single point with band energies (6 atoms, 64 k-points, with a search for the band edges over many further k-points): 43 s on 16 vCPUs (Intel Xeon).", "Together these used 17 vCPU-minutes."]}}